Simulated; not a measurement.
{"formula": "SrCu3Ga2", "space_group": "P6/mmm", "property": "optical response and colour of a metal", "method": {"name": "r²SCAN", "program": "dft", "known_error": "In our tests on 21 metals, its reflectance near 633 nm missed the measured one by 4 percentage points in the median, but by 19 to 28 in copper, TiN and AuAl₂, and in an earlier test by 38 in VN."}, "notes": ["The spectrum is that of independent particles, without local fields or spin–orbit coupling. The free electrons' damping isn't calculated, but taken as 0.1 eV. The transitions between bands are smeared by 0.1 eV, and their lifetimes, which would smooth peaks and dips, are left out.", "A reflectance is a flat surface's at normal incidence, and the colour is that of its mirror reflection in daylight. They and ε are means over polarisations. The film is free-standing and has that mean ε, and the sunlight is AM1.5G. The sphere is far smaller than the wavelength, and a value for a range is a mean over photon energy. The dip is the lowest clear local minimum from 390 to 750 nm, and its place is only rough.", "r²SCAN puts the filled d bands of Cu too high, so any transitions from them begin too low, in a true metal by some tenths of an eV.", "The lowest plasmon is taken as the first energy at which ε₁ rises through zero with an ε₂ under 2, or under 5 if that zero is sharp. The strongest peak of energy loss can lie far higher. Over 8 eV ε₁ often grazes zero, so the plasmon can be many eV wide, and another zero could have counted. Its energy hasn't been tested against measurement."], "values": {"unscreened_plasma_energy_of_free_electrons_eV": 5.58, "least_unscreened_plasma_energy_over_polarisations_eV": 4.72, "polarisation_of_plasmon_and_onset": "along c", "lowest_plasmon_eV": 13.11, "interband_onset_eV": null, "reflectance_percent": {"450 nm": 56, "550 nm": 56, "633 nm": 64, "650 nm": 64}, "permittivity_at_633_nm": {"ε1": -11, "ε2": 15}, "dip_in_reflectance": {"wavelength_nm": 540, "reflectance_percent": 56}, "interband_ε2": {"0.5 eV": 122, "0.75 eV": 39, "1 eV": 16, "1.25 eV": 14, "1.5 eV": 12, "2 eV": 14, "3 eV": 9.1, "5 eV": 5.8}, "plasmonic_quality_−ε1/ε2_at_633_nm": 0.7, "colour_CIELAB": {"L*": 81, "a*": 2, "b*": 1, "C*": 3}, "sunlight_absorbed_by_an_opaque_piece_percent": 31, "daylight_through_a_10_nm_film_percent": 32, "width_of_hyperbolic_range_eV": 0.0, "absorption_of_a_small_sphere_in_water_um2_per_um3": {"400 to 700 nm": 21, "700 to 1350 nm": 5.6}, "mean_interband_ε2_from_800_to_2500_nm": 32}, "structure": {"cell": {"a": 5.446, "c": 3.972}, "sites": [["Sr", "1a", 0, 0, 0], ["Cu", "3g", 0.5, 0, 0.5], ["Ga", "2c", "1/3", "2/3", 0]], "relaxed_in": "r²SCAN", "starting_structure": "a calculated one from the Alexandria database"}, "ground_state": {"method": "r²SCAN", "program": "dft", "energy_above_hull_meV_per_atom": 84, "magnetic_order": "none"}, "notes_on_the_results": {"notes": ["The free electrons' plasma energy is 5.58 eV (4.7 across c and 7.0 along c). The plasmon is given for light polarised along c, where the crystal conducts best. With the transitions between bands, the lowest plasmon lies at 13.11 eV, where that polarisation's ε₁ rises through zero and ε₂, with the free electrons' part, is 0.70.", "Up to 8 eV, the mean ε₂ of the transitions between bands has local peaks of 18 at 1.8 eV and 8.0 at 4.3 eV. For light polarised along c, the ε₂ of the transitions between bands is already over 1 at 0.3 eV, the lowest energy that is looked at, so no onset is given. A clear window, in which it stays under 1 just above the plasmon, is looked for only where the plasmon lies under 5 eV.", "At 633 nm, by axis, ε is −6.4 + 13i across c and −19 + 21i along c. Depending on the polarisation, it reflects 59% across c and 75% along c, a contrast of 16 points.", "Between 0.5 and 5 eV, a small sphere of it in water absorbs with its most prominent peak at 3.48 eV, where its cross-section for each volume is 73 μm² per μm³ and ε is −3.3 + 3.8i for the polarisation that absorbs most. The sphere's plasmon needs ε₁ near −3.5 and a small ε₂.", "From 3.81 eV to 3.99 eV, ε₁ is negative for one polarisation and positive for another. But to count as hyperbolic it has to be larger in size than ε₂ in both, and no such range is 0.05 eV wide. Within that stretch it comes nearest at 3.88 eV, where ε is 0.23 + 6.8i across c and −1.3 + 4.9i along c.", "The remaining notes are on the crystal's structure and ground state.", "Another structure of this formula, one from Alexandria in space group Cmcm, lies 42 meV per atom below the crystal."]}, "run_times": {"this_property": ["r²SCAN single point with independent-particle optics (6 atoms, 704 k-points, 84 bands, k·p interpolation between the k-points): 49 s on 4 vCPUs (Intel Xeon)."]}}